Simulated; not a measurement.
{"formula": "Cr5S6", "space_group": "P-31c", "property": "optical response and colour of a metal", "method": {"name": "r²SCAN", "program": "dft", "known_error": "In our tests on 21 metals, its reflectance near 633 nm missed the measured one by 4 percentage points in the median, but by 19 to 28 in copper, TiN and AuAl₂, and in an earlier test by 38 in VN."}, "notes": ["The spectrum is that of independent particles, without local fields or spin–orbit coupling. The free electrons' damping isn't calculated, but taken as 0.1 eV. The transitions between bands are smeared by 0.1 eV, and their lifetimes, which would smooth peaks and dips, are left out.", "A reflectance is a flat surface's at normal incidence, and the colour is that of its mirror reflection in daylight. They and ε are means over polarisations. The film is free-standing and has that mean ε, and the sunlight is AM1.5G. The sphere is far smaller than the wavelength, and a value for a range is a mean over photon energy. The dip is the lowest clear local minimum from 390 to 750 nm, and its place is only rough.", "These are the figures of the magnetic order that is given, and can change much with that order. The plasma energy and colour can be far off if the moments are false.", "The lowest plasmon is taken as the first energy at which ε₁ rises through zero with an ε₂ under 2, or under 5 if that zero is sharp. The strongest peak of energy loss can lie far higher. Over 8 eV ε₁ often grazes zero, so the plasmon can be many eV wide, and another zero could have counted. Its energy hasn't been tested against measurement.", "The remaining notes are on the crystal's structure and ground state.", "Without a U, r²SCAN can turn an insulating sulfide or selenide with moments into a metal, as r²SCAN did GaV₄S₈ in our tests, though most such metals had no gap in HSE06 either.", "r²SCAN can give a metal moments that are too large, or that the real one lacks, and can choose the wrong order.", "r²SCAN's large moments on Cr made several metals' volumes over 5% too large in our tests."], "caution": "The crystal's structure or ground state is in some doubt; see the notes after the results.", "structure": {"cell": {"a": 6.026, "c": 11.624}, "sites": [["Cr", "2a", 0, 0, 0.25], ["Cr", "2b", 0, 0, 0], ["Cr", "2c", "1/3", "2/3", 0.25], ["Cr", "4f", "1/3", "2/3", -0.0075], ["S", "12i", 0.0093, 0.3382, 0.1195]], "relaxed_in": "r²SCAN", "starting_structure": "a measured one from the Crystallography Open Database"}, "values": {"unscreened_plasma_energy_of_free_electrons_eV": 1.79, "least_unscreened_plasma_energy_over_polarisations_eV": 1.69, "polarisation_of_plasmon_and_onset": "along c", "lowest_plasmon_eV": 21.61, "interband_onset_eV": null, "reflectance_percent": {"450 nm": 27, "550 nm": 28, "633 nm": 31, "650 nm": 31}, "permittivity_at_633_nm": {"ε1": 5.7, "ε2": 7.5}, "dip_in_reflectance": {"wavelength_nm": 450, "reflectance_percent": 27}, "interband_ε2": {"0.5 eV": 32, "0.75 eV": 18, "1 eV": 11, "1.25 eV": 6.9, "1.5 eV": 5.8, "2 eV": 7.4, "3 eV": 6.0, "5 eV": 7.3}, "colour_CIELAB": {"L*": 61, "a*": 1, "b*": 2, "C*": 2}, "sunlight_absorbed_by_an_opaque_piece_percent": 65, "daylight_through_a_10_nm_film_percent": 52, "width_of_hyperbolic_range_eV": 0.0, "absorption_of_a_small_sphere_in_water_um2_per_um3": {"400 to 700 nm": 13, "700 to 1350 nm": 9.9}, "mean_interband_ε2_from_800_to_2500_nm": 14}, "ground_state": {"method": "r²SCAN", "program": "dft", "energy_above_hull_meV_per_atom": 0, "magnetic_order": "ferrimagnetic"}, "notes_on_the_results": {"notes": ["The free electrons' plasma energy is 1.79 eV (1.7 across c and 2.0 along c). The plasmon is given for light polarised along c, where the crystal conducts best. That polarisation's ε₁ first rises through zero at 1.35 eV, but with an ε₂ of 6.9 that is too damped to count as a plasmon. The lowest zero that is sharp, or has little loss, is the plasmon at 21.61 eV.", "Up to 8 eV, the mean ε₂ of the transitions between bands has local peaks of 7.5 at 2.0 eV and 8.0 at 4.1 eV. For light polarised along c, the ε₂ of the transitions between bands is already over 1 at 0.3 eV, the lowest energy that is looked at, so no onset is given. A clear window, in which it stays under 1 just above the plasmon, is looked for only where the plasmon lies under 5 eV.", "At 633 nm, depending on the polarisation, it reflects 30% across c and 33% along c, a contrast of 3 points.", "Between 0.5 and 5 eV, a small sphere of it in water absorbs with its most prominent peak at 1.29 eV, where its cross-section for each volume is 12 μm² per μm³ and ε is −1.7 + 7.7i for the polarisation that absorbs most. By 5 eV that cross-section has risen further, to 45. The sphere's plasmon needs ε₁ near −3.5 and a small ε₂.", "From 1.00 eV to 1.35 eV, ε₁ is negative for one polarisation and positive for another. But to count as hyperbolic it has to be larger in size than ε₂ in both, and no such range is 0.05 eV wide. Within that stretch it comes nearest at 1.19 eV, where ε is 2.6 + 6.6i across c and −4.1 + 11i along c.", "The remaining notes are on the crystal's structure and ground state.", "The Cr ions lie on a symmetry axis and, by a rough count from the net moment, may have their d level partly filled, and no run started from a Jahn–Teller distortion that alternates from ion to ion. So r²SCAN could have missed a gap that needs such a distortion, or an order of the orbitals or charges."]}, "run_times": {"this_property": ["r²SCAN single point with independent-particle optics (22 atoms, 320 k-points, 159 empty bands, spin-polarised): 87 min on 16 vCPUs (AMD EPYC)."]}}